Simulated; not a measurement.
{"formula": "CuZnSi2O6", "space_group": "C2/c", "property": "effective masses", "method": {"name": "r²SCAN without spin–orbit coupling or phonons, as the bare bands' conductivity masses, averaged over each edge's carriers at 300 K", "program": "The DFT code and BoltzTraP2 26.3.1"}, "notes": ["A carrier's mass is the harmonic mean over directions.", "The distance to the next band is the least at one k-point, among the states within 0.1 eV of the edge.", "The moments are held in their order, which a real crystal may have lost at 300 K. Another order, even of nearly the same energy, can halve or double a heavy mass.", "Values are capped at 50 mₑ. A heavier mass is only rough, and the interpolation's noise can make it far too light.", "Coordinates of k are in the reciprocal axes of the conventional cell.", "The remaining notes are on the crystal's structure and ground state.", "r²SCAN can choose the wrong magnetic order, or give one to a crystal that really has none."], "caution": "Some of these results are doubtful; see the notes after them.", "values": {"electron_mass_mₑ": 15, "electron_masses_by_direction_mₑ": {"at 7° from a": 11, "along b": 11, "at 7° from the normal to the ab plane": "over 50"}, "electron_density_of_states_mass_mₑ": 12, "effective_density_of_conduction_states_at_300_K_per_cm3": 1e+21, "conduction_bottom_at": "zone-boundary point k = (0, 0, 0.5)", "distance_to_the_next_conduction_band_of_its_spin_eV": 2.33, "hole_mass_mₑ": 9.6, "hole_masses_by_direction_mₑ": {"along a": 6.2, "along b": 6.6, "normal to the ab plane": "over 50"}, "hole_density_of_states_mass_mₑ": 12, "effective_density_of_valence_states_at_300_K_per_cm3": 1e+21, "valence_top_at": "zone-boundary point k = (0, 1, 0)", "distance_to_the_next_valence_band_of_its_spin_eV": 0.49}, "structure": {"cell": {"a": 9.854, "b": 9.294, "c": 5.238, "beta": 112.39}, "sites": [["Cu", "4e", 0, 0.104, 0.25], ["Zn", "4e", 0, 0.7636, 0.25], ["Si", "8f", 0.1994, 0.414, 0.2422], ["O", "8f", 0.1206, 0.0905, 0.6329], ["O", "8f", 0.1229, 0.2618, 0.1275], ["O", "8f", 0.1485, 0.4718, 0.4854]], "relaxed_in": "r²SCAN", "starting_structure": "a calculated one from the Materials Project"}, "ground_state": {"method": "r²SCAN", "program": "dft", "energy_above_hull_meV_per_atom": 56, "magnetic_order": "antiferromagnetic"}, "notes_on_the_results": {"notes": ["Electrons, whose edge lies at the zone-boundary point k = (0, 0, 0.5): 10.6 mₑ at 7° from a, 11.2 along b and 64 at 7° from the normal to the ab plane, with a harmonic mean of 15.0. Their density-of-states mass, with all bands and valleys, is 11.7 mₑ. At the edge's own wavevector, the next band of its spin lies 4.59 eV higher. Among the states within 0.1 eV of the edge, that vertical distance falls to about 2.33 eV.", "Holes, whose edge lies at the zone-boundary point k = (0, 1, 0): 6.21 mₑ along a, 6.61 along b and 870 normal to the ab plane, with a harmonic mean of 9.57. Their density-of-states mass, with all bands and valleys, is 11.7 mₑ. At the edge's own wavevector, the next band of its spin lies 0.50 eV lower. Among the states within 0.1 eV of the edge, that vertical distance falls to about 0.49 eV.", "The gap of these bands, 1.21 eV, is well under HSE06's, 3.94, but HSE06 can overstate the gaps of such compounds, so either may be the nearer.", "The remaining notes are on the crystal's structure and ground state.", "Another structure of this formula, one from the Materials Project in space group Pbca, lies 6 meV per atom below the crystal.", "Without a U, the gap in r²SCAN of a compound with moments on an open d shell can be several times too narrow."], "on_the_method": {"known_error": "We have no test on magnets or on bands as narrow as its electrons' and holes', whose masses depend strongly on the functional, and whose real carriers often hop as small polarons."}}, "run_times": {"this_property": ["r²SCAN single point with band energies, 4 runs (20 atoms, 175 k-points, spin-polarised): from 34 s (bands at 84 k-points) to 87 s (bands at 320 k-points) on 16 vCPUs (AMD EPYC), summing to 4.4 min.", "BoltzTraP2, band interpolation and Boltzmann transport (20 atoms, 6 bands, 252 irreducible k-points): 5 s on 4 vCPUs (AMD EPYC).", "Together these used 71 vCPU-minutes."]}}